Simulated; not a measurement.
{"formula": "NaMgFeF6", "space_group": "P321", "property": "electric field gradients and quadrupole couplings", "method": {"name": "r²SCAN+U (U = 2.5 eV on Fe)", "program": "dft", "known_error": "In our tests on 74 crystals, none a known magnet or with a U, 83 quadrupole couplings lay typically 10% from the measured ones, but small ones can be far off, and in four salts with nearly degenerate d orbitals Fe's Mössbauer splittings were mostly 1.6 to 3 times too large."}, "notes": ["The gradients are for atoms at rest. Vzz is the tensor's principal value of largest size. A coupling is the size of eQVzz/h, for the isotope's tabulated quadrupole moment Q (Stone, IAEA, INDC(NDS)-0833, 2021). A site's number counts its element's sites in the structure's order.", "The gradients are those of the magnetic state, whose order, uneven filling of the orbitals or slight distortion can give a site a gradient or an asymmetry that the structure's symmetry forbids. Where it makes a site's atoms differ, the largest is given. An NQR line leaves out the hyperfine field of that order, which would split it.", "The remaining notes are on the crystal's structure and ground state.", "In our tests on five chlorides and bromides, the gap in r²SCAN with a U was up to 1.5 eV too narrow. We have tested no fluoride, whose gap may be several eV too narrow.", "r²SCAN+U can choose the wrong magnetic order, or give one to a crystal that really has none."], "caution": "The crystal's structure or ground state is in some doubt; see the notes after the results.", "structure": {"cell": {"a": 8.838, "c": 4.859}, "sites": [["Na", "3e", 0.3662, 0, 0], ["Mg", "3f", 0.6962, 0, 0.5], ["Fe", "1a", 0, 0, 0], ["Fe", "2d", "1/3", "2/3", 0.5001], ["F", "6g", 0.0981, 0.8925, 0.7656], ["F", "6g", 0.1237, 0.5934, 0.716], ["F", "6g", 0.2208, 0.7704, 0.2877]], "relaxed_in": "r²SCAN+U (U = 2.5 eV on Fe)", "starting_structure": "a guess, made by putting other elements into another crystal's structure, and relaxing or resizing it with learned potentials"}, "values": {"sites": {"Na": {"Vzz_1e21_V_per_m2": -0.25, "asymmetry": 0.2, "Vzz_axis": "at 69° to its shortest bond (to F)", "isotope": "23Na", "quadrupole_coupling_size_MHz": 0.618, "highest_NQR_line_MHz": 0.311}, "Mg": {"Vzz_1e21_V_per_m2": -0.28, "asymmetry": 0.12, "isotope": "25Mg", "quadrupole_coupling_size_MHz": 1.34, "highest_NQR_line_MHz": 0.401}, "Fe1": {"Vzz_1e21_V_per_m2": -1.06, "asymmetry": 0.0}, "Fe2": {"Vzz_1e21_V_per_m2": 2.41, "asymmetry": 0.0}, "F1": {"Vzz_1e21_V_per_m2": 7.37, "asymmetry": 0.51}, "F2": {"Vzz_1e21_V_per_m2": 5.81, "asymmetry": 0.62}, "F3": {"Vzz_1e21_V_per_m2": 5.75, "asymmetry": 0.61}}}, "ground_state": {"method": "r²SCAN+U", "program": "dft", "energy_above_hull_meV_per_atom": 5, "magnetic_order": "ferromagnetic", "kind_of_order_is_decided_in_this_method": false}, "notes_on_the_results": {"notes": ["The remaining notes are on the crystal's structure and ground state.", "The magnetic order is undecided, since the lowest states are too close to rank with confidence."]}, "run_times": {"this_property": ["r²SCAN+U single point with electric field gradients (27 atoms, 144 k-points, spin-polarised): 57 s on 16 vCPUs (Intel Xeon)."]}}